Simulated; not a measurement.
{"property": "migration barrier of a dopant or an impurity", "host": "GaSb", "host_structure": "zinc-blende", "guest": "Fe", "defect": "interstitial Fe", "charge": 1, "unpaired_electrons": 3, "choice_of_charge": "A rough first look in r²SCAN tried the charges +2, +1 and 0. This one was taken as the lowest of those over part of the gap. It needn't be the stable one at a given Fermi level.", "definition": "The highest point of the lowest path that was found on which the guest can travel without end in at least one direction, counted from the defect's lowest form (a form is a relaxed local minimum), at a fixed charge and spin. As for diffusion in equilibrium, the path needn't pass through that form, though a guest that starts there has to get out of it first. The guest may take a host atom's site while that atom stays beside it (within 3.3 Å for the lowest form, unless the path has a lower one, and about 4.7 Å on the way, or 0.3 Å more in the larger cell). It leaves out the energy to form the defect, and any trapping at others.", "method": "Plane-wave PAW DFT in our DFT code, on the host's r²SCAN lattice, with the supercell fixed and all atoms free. Forms were relaxed from many starts and joined by climbing-image elastic bands, in r²SCAN at 420 eV, in 64 sites with 2×2×2 k-points. The search then went on from its low forms and hops in 128 sites with one mean-value k-point. In all it took 71 relaxations and 23 bands in r²SCAN. r²SCAN's barrier is from single points on the deciding structures, at 520 eV with 2×2×2 k-points. HSE06's adds to each of those the change from r²SCAN to HSE06 in the 64-site cell, where both relaxed the forms and the bands. HSE06 had no search of its own. The number of unpaired electrons was held, and a path on which it changes could be lower. A charged cell has a uniform background, and no correction, which would nearly cancel in a barrier. There is no zero-point, thermal, spin–orbit or added dispersion term.", "known_errors": "Against measured barriers of interstitials, r²SCAN missed 13 in covalent semiconductors, mostly silicon, by 0.11 eV on average (at worst 0.75 too low); 5 of H, Li and He in TiO₂, SnO₂ and In₂O₃ by 0.42 eV on average (at worst 1.15 too low); and 10 loosely measured ones, most in nitrides, by 0.43 eV on average (at worst 1.15 too low). HSE06 did about as well. None was of a halogen or in HfO₂, ZrO₂ or Al₂O₃, and a measured barrier can include trapping or be along a harder direction. The search can miss a lower form or path. A second one, with other random starts and twice the effort, moved 3 of 97 barriers by over 0.1 eV. VASP, on the same structures, came within 0.02 eV of 18 r²SCAN barriers of closed-shell defects in hosts with a gap, on average, and 0.11 at worst.", "doubts": ["Some of these results are doubtful; see the notes after them."], "migration_barrier_eV": {"r2SCAN": 0.27, "HSE06": null}, "r2SCAN_barrier_is_for_travel": "in all three dimensions", "why_null": {"HSE06": "Its elastic band in the smaller cell didn't converge to a saddle."}, "directions": {"about": "These are r²SCAN's as relaxed, and those by extent count from form A. Directions and planes are in the conventional cell, and stand for their equivalents, which together may span more dimensions than one path does. All but the lowest had a lighter search, and so are upper bounds.", "r2SCAN_barriers_by_extent_of_travel_eV": {"in all three dimensions": 0.29}}, "path": {"about": "Structures and energies here are r²SCAN's as relaxed, before the final single points, and energies count from form A. A letter stands for all of a form's copies by symmetry, and a hop may be taken either way. Up to five of the lowest forms are listed, with those on the path. Other atoms than those named may lie well off their sites. A hop's end can differ from its form's energy, since with few k-points the copies do, and since nearly alike structures count as one form.", "forms": {"A": {"r2SCAN_energy_eV": 0.0, "is": "Fe between the sites. Nearest to the guest are 4 Ga at 2.67 to 2.74 Å and 6 Sb at 3.00 to 3.17 Å."}, "B": {"r2SCAN_energy_eV": 0.11, "is": "Fe between the sites. Nearest to the guest are 3 Ga at 2.59 to 2.61 Å and 3 Sb at 2.63 to 2.65 Å."}, "C": {"r2SCAN_energy_eV": 0.23, "is": "Fe between the sites. Nearest to the guest are 1 Ga at 2.59 Å, 2 Sb at 2.63 Å, 2 Sb at 2.83 to 2.84 Å and 4 Ga at 3.15 to 3.16 Å."}, "D": {"r2SCAN_energy_eV": 0.65, "is": "Fe on a site of Ga, with a displaced Ga atom 2.5 Å from it. Nearest to the guest are 1 Ga at 2.47 Å and 4 Sb at 2.60 to 2.66 Å."}}, "hops": [{"hop": 1, "between": ["A", "B"], "largest_moves": "Fe by 1.4 Å", "r2SCAN_energies_along_it_eV": [0.03, 0.0, 0.1, 0.21, 0.05]}, {"hop": 2, "between": ["B", "C"], "largest_moves": "Fe by 1.1 Å", "r2SCAN_energies_along_it_eV": [0.11, 0.18, 0.29, 0.26, 0.25], "is_the_highest": true, "its_moments_or_occupations_change_on_the_way": true}], "a_sequence_of_hops_that_repeats": [1, 2, 2, 1], "at_the_highest_saddle": "Nearest to the guest are 1 Ga at 2.49 Å, 3 Sb at 2.56 to 2.75 Å and 2 Ga at 2.84 to 2.93 Å."}, "r2SCAN_as_relaxed_by_sites_in_the_supercell_eV": {"64": 0.27, "128": 0.29, "64, for the larger cell's form and saddle": 0.27}, "structures": {"about": "The cells are the host's r²SCAN ones. The atoms are those within 4.5 Å of the guest, in Å from it, as r²SCAN relaxed them. The saddle needn't lie beside the lowest form.", "space_group": "F-43m (216)", "conventional_cell_ang": [[6.132, 0.0, 0.0], [0.0, 6.132, 0.0], [0.0, 0.0, 6.132]], "supercell_ang": [[0.0, 12.265, 12.265], [12.265, 0.0, 12.265], [12.265, 12.265, 0.0]], "lowest_form": ["Fe 0.00 0.00 0.00", "Ga 1.57 -1.45 1.59", "Ga 1.58 1.59 -1.45", "Ga -1.47 1.59 1.60", "Ga -1.59 -1.58 -1.57", "Sb 0.01 0.03 -3.00", "Sb 0.01 -3.01 0.03", "Sb -3.02 0.02 0.02", "Sb 3.16 0.05 0.06", "Sb 0.04 3.17 0.05", "Sb 0.04 0.05 3.17"], "highest_saddle": ["Fe 0.00 0.00 0.00", "Ga -0.25 -0.36 -2.45", "Sb -2.00 1.31 -0.91", "Sb 1.39 -2.05 -0.93", "Sb 1.24 1.15 2.17", "Ga -0.30 2.75 0.61", "Ga 2.84 -0.42 0.60", "Sb -1.77 -1.86 2.12", "Ga -3.40 -0.34 0.65", "Ga -0.25 -3.47 0.64", "Ga -0.28 -0.37 3.74", "Sb 1.27 1.18 -3.98"]}, "notes_on_the_results": {"doubts": ["The search reached its limit of time before it had tried every likely hop, so a lower path is likelier than usual.", "The lowest form's or the saddle's largest moves, in the smaller cell and then in HSE06, add up to over 0.8 Å, so HSE06's value is less sure."]}, "warnings_in_any_run_including_those_set_aside": {"cutoff_below_recommended": "The cutoff of 420 eV is below the recommended 500 eV.", "changed_orbitals": "An atom's p, d or f electrons moved to other orbitals or atoms between two SCF runs.", "neb_electronic_states": "The barrier may be based on energies from two different electronic states.", "neb_end_point": "The last end point has a residual force of 0.0844 eV/Å, so the barrier from this end point is underestimated."}, "run_times": ["a first look at one charge, with several r²SCAN relaxations side by side, in our DFT code (65 atoms): 4,239 s on 16 vCPUs (AMD EPYC).", "a stretch of the search, which is many r²SCAN relaxations and elastic bands, in our DFT code, 6 runs (65 to 129 atoms): 4,038 to 9,122 s each on 32 vCPUs (AMD EPYC).", "r²SCAN single point, in our DFT code, 4 runs (65 atoms): 187 to 231 s each on 16 vCPUs (AMD EPYC).", "r²SCAN single point, at the higher cutoff and on the finer mesh, in our DFT code, 5 runs (129 atoms): 567 to 969 s each on 16 vCPUs (AMD EPYC).", "relaxations in r²SCAN and then in HSE06, in our DFT code, 2 runs (65 atoms): 1,096 to 1,655 s each on 16 vCPUs (AMD EPYC).", "elastic bands in r²SCAN and then in HSE06, with their ends' relaxations, in our DFT code, 6 runs (65 atoms): 2,188 to 3,938 s each on 32 vCPUs (AMD EPYC, Intel Xeon).", "HSE06 single point, in our DFT code (65 atoms): 467 s on 16 vCPUs (AMD EPYC).", "HSE06 single point, in our DFT code (65 atoms): 706 s on 32 vCPUs (AMD EPYC)."]}